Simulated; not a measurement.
{"formula": "MnCoB", "space_group": "Fmmm", "property": "Bader charges", "method": {"name": "r²SCAN, with Bader's analysis of the density", "program": "our DFT code", "known_error": "In our tests on over 100 crystals, our DFT code's and VASP's mean charges of an element differed by 0.01 e in the median, and by about 0.3 e at most, in perchlorates, where our DFT code's match a calculation with all the electrons."}, "notes": ["Sites are numbered by element in the order of the structure's list, and are given only where an element's atoms differ by 0.05 e or more.", "A range is over the atoms of one site, which the magnetic order or its distortion makes unlike.", "A Bader charge is not an oxidation state: in a salt it's usually smaller, and in an alloy it also counts how the atoms share the space.", "Our own script averages the atoms' charges, and gives any maximum of the density on a bond between two like atoms of a non-metal or metalloid to those atoms.", "Electrons between the atoms, as in an electride, count as an atom's unless the density has a maximum there.", "The remaining notes are on the crystal's structure and ground state.", "r²SCAN puts the magnetic metals Cr, Fe and Co too low in energy beside many of their compounds, so one that has been made can seem unstable, most of all where that element is among its competing phases.", "r²SCAN can give a metal moments that are too large, or that the real one lacks, and can choose the wrong order."], "caution": "The crystal's structure or ground state is in some doubt; see the notes after the results.", "values": {"mean_charges_e": {"Mn": 0.55, "Co": 0.08, "B": -0.63}, "charges_of_unlike_sites_e": {"Mn": {"from": 0.47, "to": 0.63}}, "mean_basin_volumes_Å3": {"Mn": 9.4, "Co": 10.0, "B": 7.9}}, "structure": {"cell": {"a": 4.197, "b": 7.124, "c": 7.309}, "sites": [["Mn", "8h", 0, 0.163, 0], ["Co", "8i", 0, 0, 0.3352], ["B", "8f", 0.25, 0.25, 0.25]], "relaxed_in": "r²SCAN", "starting_structure": "a calculated one from the Materials Project"}, "ground_state": {"method": "r²SCAN", "program": "our DFT code", "energy_above_hull_meV_per_atom": 152, "magnetic_order": "ferrimagnetic"}, "notes_on_the_results": {"notes": ["The remaining notes are on the crystal's structure and ground state.", "The crystal lies 152 meV per atom above another structure of this formula, one from Alexandria in space group Pmma.", "In its magnetic order, a distortion shifts atoms by up to 0.04 Å, which is averaged out in the structure that is given."]}, "run_times": {"this_property": ["Our DFT code, r²SCAN single point with Bader charges (6 atoms, 12×12×12 k-mesh, spin-polarised): 92 s on 4 vCPUs (AMD EPYC)."]}}